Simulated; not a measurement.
{"series": "Crystals of Cr with 2 ligands bound by 6 C", "what_changes": "the ligands, or the crystal's form", "about": "These values are gathered from the members' own records, and the series may have further members that aren't given here. A pair of members is compared in the methods that have both. The methods disagree on it if two put it in opposite orders, each by more than any stated margin, and it's otherwise too close to tell if one is within that margin. Signs are counted likewise. A percentage is null where the mean size is within the margin. Agreement between methods doesn't show that they're right.", "quantities": [{"quantity": "the static energy of sublimation, in kJ/mol", "methods_and_checks": ["Plane-wave PAW DFT in VASP 6.6.1, at 520 eV, without spin–orbit coupling. rev-vdW-DF2 relaxed the crystal, with its cell and in its starting symmetry unless a mode at Γ proved clearly unstable, and the free molecule. r²SCAN-D4, r²SCAN+rVV10 and, in all but the dearest crystals, PBE0-D4 are single points on those structures. The compound is taken to stay this crystal and to evaporate whole: melting, other crystal forms, the loss of a ligand and decomposition weren't calculated, so a value doesn't show that it can be sublimed. In a check against measurements, rev-vdW-DF2 met our marks for enthalpies and temperatures, but missed our mark for changes between like compounds. They're mostly halides, carbonyls, cyclopentadienyls and β-diketonates, with no amide or alkoxide. Some vibrations, single points and gases' shapes were redone after its first scores. On 69 measured crystals the enthalpy's mean error was 13% in rev-vdW-DF2, 13% in r²SCAN-D4, 19% in r²SCAN+rVV10 and 11% in PBE0-D4, with biases of +8%, +3%, +17% and +3%. Part of that is the measurements', as two of one compound differ by 13% on average, in the 39 that have several. In rev-vdW-DF2 the change between 92 like pairs was off by 14 kJ/mol (81% of its mean size), with the right sign in 40 of the 53 changes of 10 kJ/mol or more. On 29, the kelvins at which a measured pressure is reached were off by 8%, 12%, 8% and 12%, in that order of methods, and the pressures by a mean 1.0, 1.6, 1.0 and 1.7 powers of ten. For the 16 metal-organics, hypothetical packings included, log10 of the calculated pressure over the measured one averaged +1.2, +1.9, +0.1 and +2.4, and 9 M(acac)3's entropies of sublimation were 12 to 20% too high, which r²SCAN+rVV10's high enthalpies offset. Hypothetical packings were off by 24% in 25 enthalpies and 15% in 6 temperatures, in rev-vdW-DF2. The worst temperature, ZrBr4's, was off by -44%."], "members": [{"member": "Cr(C6H6)2 (C6H6 is c1ccccc1) in Pa-3, COD 1505734", "rev-vdW-DF2": 94.2, "r²SCAN-D4": 87.3, "r²SCAN+rVV10": 101.0, "PBE0-D4": 83.5}, {"member": "Cr(C7H8)(C7H5N) (C7H8 is Cc1ccccc1; C7H5N is N#Cc1ccccc1) in Pbca, COD 2100012", "rev-vdW-DF2": 112.2, "r²SCAN-D4": 103.7, "r²SCAN+rVV10": 119.2, "PBE0-D4": 100.9}, {"member": "Cr(C7H5N)2 (C7H5N is N#Cc1ccccc1) in P2_1/c, COD 2100011", "rev-vdW-DF2": 129.2, "r²SCAN-D4": 121.4, "r²SCAN+rVV10": 138.5, "PBE0-D4": 116.6}, {"member": "Cr(C7H5F3)(C7H5N) (C7H5F3 is FC(F)(F)c1ccccc1; C7H5N is N#Cc1ccccc1) in P2_1/c, COD 2100013", "rev-vdW-DF2": 113.8, "r²SCAN-D4": 106.0, "r²SCAN+rVV10": 123.1, "PBE0-D4": 102.2}, {"member": "Cr(C9H14Si)2 (C9H14Si is C[Si](C)(C)c1ccccc1) in P2_12_12_1, COD 2211547", "rev-vdW-DF2": 122.1, "r²SCAN-D4": 109.1, "r²SCAN+rVV10": 125.4, "PBE0-D4": 107.8}], "agreement": {"margin": 2.0, "all methods": {"on_each_member's_sign": {"agree": 5, "disagree": 0}, "on_each_pair's_order": {"agree": 9, "disagree": 0, "too_close_to_tell": 1}}, "r²SCAN-D4 against rev-vdW-DF2": {"on_each_member's_sign": {"agree": 5, "disagree": 0}, "on_each_pair's_order": {"agree": 9, "disagree": 0, "too_close_to_tell": 1}, "mean_difference": -8.8, "mean_absolute_difference_as_percent_of_the_mean_size": 7.7, "mean_absolute_difference_in_changes_between_members_as_percent_of_their_mean_size": 16.1}, "r²SCAN+rVV10 against rev-vdW-DF2": {"on_each_member's_sign": {"agree": 5, "disagree": 0}, "on_each_pair's_order": {"agree": 9, "disagree": 0, "too_close_to_tell": 1}, "mean_difference": 7.14, "mean_absolute_difference_as_percent_of_the_mean_size": 6.2, "mean_absolute_difference_in_changes_between_members_as_percent_of_their_mean_size": 18.1}, "PBE0-D4 against rev-vdW-DF2": {"on_each_member's_sign": {"agree": 5, "disagree": 0}, "on_each_pair's_order": {"agree": 9, "disagree": 0, "too_close_to_tell": 1}, "mean_difference": -12.1, "mean_absolute_difference_as_percent_of_the_mean_size": 10.6, "mean_absolute_difference_in_changes_between_members_as_percent_of_their_mean_size": 10.6}}}, {"quantity": "the temperature at which the crystal's vapour pressure is 133 Pa, in K", "methods_and_checks": ["Plane-wave PAW DFT in VASP 6.6.1, at 520 eV, without spin–orbit coupling. rev-vdW-DF2 relaxed the crystal, with its cell and in its starting symmetry unless a mode at Γ proved clearly unstable, and the free molecule. r²SCAN-D4, r²SCAN+rVV10 and, in all but the dearest crystals, PBE0-D4 are single points on those structures. The compound is taken to stay this crystal and to evaporate whole: melting, other crystal forms, the loss of a ligand and decomposition weren't calculated, so a value doesn't show that it can be sublimed. Every method shares rev-vdW-DF2's harmonic vibrations. The crystal has no thermal expansion or disorder, which overstates the entropy of sublimation and the pressure. The gas is ideal, with one conformer and any mirror image. Above its melting point the real pressure is the liquid's, which is lower. In a check against measurements, rev-vdW-DF2 met our marks for enthalpies and temperatures, but missed our mark for changes between like compounds. They're mostly halides, carbonyls, cyclopentadienyls and β-diketonates, with no amide or alkoxide. Some vibrations, single points and gases' shapes were redone after its first scores. On 69 measured crystals the enthalpy's mean error was 13% in rev-vdW-DF2, 13% in r²SCAN-D4, 19% in r²SCAN+rVV10 and 11% in PBE0-D4, with biases of +8%, +3%, +17% and +3%. Part of that is the measurements', as two of one compound differ by 13% on average, in the 39 that have several. In rev-vdW-DF2 the change between 92 like pairs was off by 14 kJ/mol (81% of its mean size), with the right sign in 40 of the 53 changes of 10 kJ/mol or more. On 29, the kelvins at which a measured pressure is reached were off by 8%, 12%, 8% and 12%, in that order of methods, and the pressures by a mean 1.0, 1.6, 1.0 and 1.7 powers of ten. For the 16 metal-organics, hypothetical packings included, log10 of the calculated pressure over the measured one averaged +1.2, +1.9, +0.1 and +2.4, and 9 M(acac)3's entropies of sublimation were 12 to 20% too high, which r²SCAN+rVV10's high enthalpies offset. Hypothetical packings were off by 24% in 25 enthalpies and 15% in 6 temperatures, in rev-vdW-DF2. The worst temperature, ZrBr4's, was off by -44%."], "members": [{"member": "Cr(C6H6)2 (C6H6 is c1ccccc1) in Pa-3, COD 1505734", "rev-vdW-DF2": 399.0, "r²SCAN-D4": 368.0, "r²SCAN+rVV10": 430.0, "PBE0-D4": 351.0}, {"member": "Cr(C7H8)(C7H5N) (C7H8 is Cc1ccccc1; C7H5N is N#Cc1ccccc1) in Pbca, COD 2100012", "rev-vdW-DF2": 410.0, "r²SCAN-D4": 378.0, "r²SCAN+rVV10": 438.0, "PBE0-D4": 367.0}, {"member": "Cr(C7H5N)2 (C7H5N is N#Cc1ccccc1) in P2_1/c, COD 2100011", "rev-vdW-DF2": 453.0, "r²SCAN-D4": 423.0, "r²SCAN+rVV10": 488.0, "PBE0-D4": 406.0}, {"member": "Cr(C7H5F3)(C7H5N) (C7H5F3 is FC(F)(F)c1ccccc1; C7H5N is N#Cc1ccccc1) in P2_1/c, COD 2100013", "rev-vdW-DF2": 406.0, "r²SCAN-D4": 376.0, "r²SCAN+rVV10": 441.0, "PBE0-D4": 362.0}], "agreement": {"margin": 5.0, "all methods": {"on_each_member's_sign": {"agree": 4, "disagree": 0}, "on_each_pair's_order": {"agree": 5, "disagree": 0, "too_close_to_tell": 1}}, "r²SCAN-D4 against rev-vdW-DF2": {"on_each_member's_sign": {"agree": 4, "disagree": 0}, "on_each_pair's_order": {"agree": 5, "disagree": 0, "too_close_to_tell": 1}, "mean_difference": -30.8, "mean_absolute_difference_as_percent_of_the_mean_size": 7.4, "mean_absolute_difference_in_changes_between_members_as_percent_of_their_mean_size": 4.2}, "r²SCAN+rVV10 against rev-vdW-DF2": {"on_each_member's_sign": {"agree": 4, "disagree": 0}, "on_each_pair's_order": {"agree": 5, "disagree": 0, "too_close_to_tell": 1}, "mean_difference": 32.2, "mean_absolute_difference_as_percent_of_the_mean_size": 7.7, "mean_absolute_difference_in_changes_between_members_as_percent_of_their_mean_size": 15.1}, "PBE0-D4 against rev-vdW-DF2": {"on_each_member's_sign": {"agree": 4, "disagree": 0}, "on_each_pair's_order": {"agree": 5, "disagree": 0, "too_close_to_tell": 1}, "mean_difference": -45.5, "mean_absolute_difference_as_percent_of_the_mean_size": 10.9, "mean_absolute_difference_in_changes_between_members_as_percent_of_their_mean_size": 10.8}}}]}